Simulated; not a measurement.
{"formula": "MgZn3O4", "space_group": "Pmn2_1", "property": "Seebeck coefficient against doping and temperature", "of": {"carriers": "electrons"}, "method": {"name": "Boltzmann equation at a constant relaxation time, on HSE06's bands with spin–orbit coupling, as our own script fitted them to its levels and r²SCAN's", "program": "The DFT code and BoltzTraP2 26.3.1"}, "notes": ["BoltzTraP2 interpolated the bands from 113 k-points that symmetry leaves distinct, and misses further points near the edges by about 1 meV.", "Each mass is that of one parabolic band with as many electrons and the same conductivity or Seebeck coefficient.", "The values without an axis are for grains of all orientations side by side.", "While one sign of carrier conducts, the coefficient depends on how the relaxation time changes with energy, and not on its length. The second set of values has scattering in proportion to the density of states, which in doped crystals missed measurements by more, nearly always falling short, and sometimes had the wrong sign.", "The highest power factor is sought among the dopings of 10¹⁷ to 10²¹ per cm³ that give the coefficient the carriers' own sign, and leave the Fermi level within 0.5 eV of the gap.", "Doping only moves the Fermi level in the static crystal's bands, which is crude at 10²¹ per cm³. Phonon drag and polarons are left out, and whether the crystal can be so doped or so heated isn't calculated.", "The remaining notes are on the crystal's structure and ground state.", "The gap of an oxide of Zn, Cd, In or tetravalent Sn in r²SCAN is often half the real one."], "caution": "Some of these results are doubtful; see the notes after them.", "values": {"net_doping_per_cm3": [1e+18, 1e+19, 1e+20, 1e+21], "seebeck_coefficient_microvolt_per_K": {"300 K": [-335, -153, -42, null], "600 K": [-425, -233, -81, null], "900 K": [-479, -284, -116, null]}, "seebeck_coefficient_with_scattering_by_density_of_states_microvolt_per_K": {"300 K": [-286, -114, -24, null], "600 K": [-375, -187, -50, null], "900 K": [-428, -234, -75, null]}, "seebeck_coefficient_by_axis_microvolt_per_K": {"a": {"300 K": [-335, -153, -42, null], "600 K": [-425, -233, -82, null], "900 K": [-479, -284, -115, null]}, "b": {"300 K": [-336, -153, -42, null], "600 K": [-425, -233, -81, null], "900 K": [-479, -284, -116, null]}, "c": {"300 K": [-334, -153, -42, null], "600 K": [-425, -233, -82, null], "900 K": [-479, -284, -116, null]}}, "conductivity_over_relaxation_time_1e18_per_ohm_m_s": {"300 K": [0.095, 0.94, 8.5, null], "600 K": [0.092, 0.91, 8.4, null], "900 K": [0.089, 0.88, 8.3, null]}, "conductivity_over_relaxation_time_by_axis_1e18_per_ohm_m_s": {"a": {"300 K": [0.095, 0.93, 8.5, null], "600 K": [0.091, 0.91, 8.4, null], "900 K": [0.088, 0.88, 8.3, null]}, "b": {"300 K": [0.094, 0.93, 8.4, null], "600 K": [0.091, 0.9, 8.3, null], "900 K": [0.088, 0.87, 8.2, null]}, "c": {"300 K": [0.096, 0.95, 8.7, null], "600 K": [0.093, 0.92, 8.5, null], "900 K": [0.09, 0.89, 8.4, null]}}, "fermi_level_above_the_conduction_band_bottom_eV": {"300 K": [-0.03, 0.05, 0.25, null], "600 K": [-0.12, 0.01, 0.24, null], "900 K": [-0.24, -0.05, 0.23, null]}, "conductivity_mass_in_electron_masses": {"300 K": [0.3, 0.3, 0.33, null], "600 K": [0.31, 0.31, 0.33, null], "900 K": [0.32, 0.32, 0.34, null]}, "seebeck_mass_in_electron_masses": {"300 K": [0.29, 0.29, 0.3, null], "600 K": [0.29, 0.29, 0.31, null], "900 K": [0.3, 0.3, 0.31, null]}, "highest_power_factor_over_relaxation_time_1e10_W_per_m_K2_s": {"300 K": 2.2, "600 K": 6.2, "900 K": 11}, "doping_at_that_power_factor_per_cm3": {"300 K": 1e+19, "600 K": 4e+19, "900 K": 7e+19}, "seebeck_coefficient_at_that_power_factor_microvolt_per_K": {"300 K": -130, "600 K": -132, "900 K": -134}, "gap_of_these_bands_eV": 3.2}, "structure": {"cell": {"a": 6.486, "b": 5.617, "c": 5.187}, "sites": [["Mg", "2a", 0, 0.1659, 0], ["Zn", "2a", 0, 0.8307, 0.4997], ["Zn", "4b", 0.2499, 0.3342, 0.5], ["O", "2a", 0, 0.1657, 0.6195], ["O", "2a", 0, 0.8339, 0.1175], ["O", "4b", 0.2487, 0.3326, 0.1178]], "relaxed_in": "r²SCAN", "starting_structure": "a calculated one from the Alexandria database"}, "ground_state": {"method": "r²SCAN", "program": "dft", "energy_above_hull_meV_per_atom": 24, "magnetic_order": "none"}, "notes_on_the_results": {"notes": ["The bands are r²SCAN's, corrected by a fit to HSE06's own levels at 40 k-points. Near the edges the fit misses a point that is left out of it by about 2 meV, on average.", "The bands have a gap of 3.20 eV, against a gap of 1.94 eV in r²SCAN with spin–orbit coupling.", "Within 0.3 eV of their bottom, the conduction bands have minima at Γ (one valley).", "A null Seebeck coefficient at one doping is where the Fermi level would lie over 0.5 eV beyond the gap, which wasn't calculated."], "on_the_method": {"known_error": "In our only tests with gaps over 1 eV in r²SCAN, on three oxides and TiCoSb, whose gaps reach 2.2 eV, it fell short of all 14 measured coefficients, typically by a third."}}, "run_times": {"this_property": ["r²SCAN+SOC single point with band energies, 5 runs (16 atoms, 48 k-points): from 14 s (bands at 4 k-points) to 30 s (bands at 55 k-points) on 16 vCPUs (AMD EPYC), summing to 1.9 min.", "Gaussian-process model of a hybrid's correction to the bands, 3 runs: 1 to 2 s each on 4 vCPUs (AMD EPYC), summing to 5 s.", "HSE06+SOC single point with band energies, 2 runs (16 atoms, 24 k-points, light settings): 3.5 min (bands at 12 k-points) and 4.7 min (bands at 18 k-points) on 16 vCPUs (AMD EPYC).", "BoltzTraP2, band interpolation and Boltzmann transport (16 atoms, 22 bands, 113 irreducible k-points): 11 s on 4 vCPUs (AMD EPYC).", "BoltzTraP2, band interpolation and search for valleys (16 atoms, 22 bands, 113 irreducible k-points): 4 s on 4 vCPUs (AMD EPYC).", "Together these used 2.7 vCPU-hours."]}}